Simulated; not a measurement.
{"formula": "BiFe2Si2O9", "space_group": "P1", "property": "effective masses", "method": {"name": "r²SCAN+U+rVV10 without spin–orbit coupling or phonons, as the bare bands' conductivity masses, averaged over each edge's carriers at 300 K", "program": "The DFT code and BoltzTraP2 26.3.1"}, "notes": ["A carrier's mass is the harmonic mean over directions.", "The distance to the next band is the least at one k-point, among the states within 0.1 eV of the edge.", "A density-of-states mass is that of one band with both spins which would hold as many carriers.", "The moments are held in their order, which a real crystal may have lost at 300 K. Another order, even of nearly the same energy, can halve or double a heavy mass.", "Values are capped at 50 mₑ. A heavier mass is only rough, and the interpolation's noise can make it far too light.", "These masses can depend strongly on the U, and with the same U two codes differed by a quarter in one of our tests. Real carriers in such a crystal may hop as small polarons, which are left out.", "Coordinates of k are in the reciprocal axes of the conventional cell.", "The remaining notes are on the crystal's structure and ground state.", "In our tests on oxides, the gap in r²SCAN with a U missed measured ones by 0.5 eV on average, and was about as often too wide as too narrow.", "r²SCAN+U+rVV10 can choose the wrong magnetic order, or give one to a crystal that really has none."], "caution": "Some of these results are doubtful; see the notes after them.", "structure": {"cell": {"a": 5.147, "b": 5.186, "c": 7.639, "alpha": 95.53, "beta": 96.46, "gamma": 119.22}, "sites": [["Bi", "1a", 0, 0, 0], ["Fe", "1a", 0.4322, 0.7516, 0.2823], ["Fe", "1a", 0.7521, 0.4262, 0.2756], ["Si", "1a", 0.2155, 0.5515, 0.6498], ["Si", "1a", 0.5533, 0.2075, 0.6474], ["O", "1a", 0.0682, 0.7021, 0.148], ["O", "1a", 0.1315, 0.5085, 0.4372], ["O", "1a", 0.3927, 0.4009, 0.1324], ["O", "1a", 0.4022, 0.9069, 0.738], ["O", "1a", 0.4178, 0.4111, 0.7224], ["O", "1a", 0.4992, 0.1327, 0.4342], ["O", "1a", 0.6943, 0.0454, 0.1435], ["O", "1a", 0.7244, 0.7502, 0.4186], ["O", "1a", 0.9122, 0.3941, 0.7378]], "relaxed_in": "r²SCAN+U+rVV10 (U = 2.5 eV on Fe)", "starting_structure": "a calculated one from the Alexandria database"}, "values": {"electron_mass_mₑ": 8.5, "electron_masses_by_direction_mₑ": {"at 10° from b": 4.9, "at 10° from the normal to the bc plane": 7.7, "at 8° from the normal to the ab plane": 48}, "electron_mass_within_layers_mₑ": 6.1, "electron_density_of_states_mass_mₑ": 5.3, "effective_density_of_conduction_states_at_300_K_per_cm3": 3e+20, "conduction_bottom_at": "zone-boundary point k = (0.5, 0, 0)", "distance_to_the_next_conduction_band_of_its_spin_eV": 1.73, "distance_to_the_conduction_bottom_of_the_other_spin_eV": 1.28, "hole_mass_mₑ": 9.3, "hole_masses_by_direction_mₑ": {"at 5° from a": 4.1, "at 5° from the normal to the ac plane": 15, "at 7° from c": "over 50"}, "hole_mass_within_layers_mₑ": 6.5, "hole_density_of_states_mass_mₑ": 9.5, "effective_density_of_valence_states_at_300_K_per_cm3": 7.3e+20, "valence_top_at": "zone-boundary point k = (0.5, −0.5, 0)", "distance_to_the_next_valence_band_of_its_spin_eV": 0.41, "distance_to_the_valence_top_of_the_other_spin_eV": 0.17}, "ground_state": {"method": "r²SCAN+U+rVV10", "program": "dft", "energy_above_hull_meV_per_atom": 82, "magnetic_order": "ferrimagnetic", "kind_of_order_is_decided_in_this_method": false}, "notes_on_the_results": {"notes": ["Holes, whose edge lies at the zone-boundary point k = (0.5, −0.5, 0): 4.14 mₑ at 5° from a, 15.1 at 5° from the normal to the ac plane and 65 at 7° from c, with a harmonic mean of 9.29. Within the layers the mass runs from 4.14 mₑ at 5° from a to 15.4 at 11° from the normal to the ac plane, with a harmonic mean of 6.53. Their density-of-states mass, that of one band with both spins which would hold as many carriers as all their valleys do, is 9.46 mₑ. At the edge's own wavevector, the next band of its spin lies 0.59 eV lower. Among the states within 0.1 eV of the edge, that vertical distance falls to about 0.41 eV. The other spin's edge lies about 0.17 eV lower.", "The gap of these bands, 1.01 eV, is well under HSE06's, 2.13, but HSE06 can overstate the gaps of such compounds, so either may be the nearer.", "The remaining notes are on the crystal's structure and ground state.", "The crystal's relaxation began in space group Cm with 14 atoms in the primitive cell, and didn't keep that symmetry.", "The magnetic order is undecided, since the lowest states are too close to rank with confidence.", "The gap depends on the order: in r²SCAN+U+rVV10 and on the same k-points, another state, with opposed spins and no net moment, has a gap that is 0.15 eV wider.", "Against the structure on which the magnetic orders were first compared, the lowest one's relaxation shifts atoms by up to 0.12 Å."], "on_the_method": {"known_error": "We have no test on magnets or on bands as narrow as its electrons' and holes', whose masses depend strongly on the functional and the U, and whose real carriers often hop as small polarons."}}, "run_times": {"this_property": ["r²SCAN+U+rVV10 single point with band energies, 5 runs (14 atoms, 245 k-points, spin-polarised): from 28 s (bands at 1 k-point) to 57 s (bands at 320 k-points) on 16 vCPUs (AMD EPYC), summing to 3.6 min.", "BoltzTraP2, band interpolation and Boltzmann transport (14 atoms, 4 bands, 433 irreducible k-points): 5 s on 4 vCPUs (AMD EPYC).", "Together these used 57 vCPU-minutes."]}}